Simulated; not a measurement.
{"material": "amorphous Hf₆₅Al₃₀Sr₅ oxide", "family": "amorphous high-κ oxides", "design": {"base": "Hf", "second": "Al", "second_percent": 30, "third": "Sr", "third_percent": 5, "fourth": null, "fourth_percent": 0, "nitrogen": 0}, "nominal_atomic_percent": {"Al": 10.71, "Hf": 23.21, "O": 64.29, "Sr": 1.79}, "method": "One cell of this glass, which learned potentials quenched from the melt and DFT then relaxed. One cell's values scatter about the glass's. Springs kept the hot anions from pairing. So fast a quench leaves more disorder than a real glass has, and the composition may really crystallise or unmix. VASP then calculated the cells in r²SCAN+rVV10 at one k-point, without spin. A cell counts as relaxed if no force is over 0.15 eV/Å. A learned potential proposes how the ions follow a strain or a field, and directions in which it slides are pinned. That can leave one cell's modulus a fifth too high. The moduli are Voigt's averages, an upper bound. Neighbours are counted within 1.32 times the cation's usual distance to its three nearest anions, and their means are over the cations. The mean bond length averages each kind of bond's median. The formation energy is from the elements' crystals and molecules, whose runs had their own cutoff and k-meshes, with no correction. The electrons' responses are plain r²SCAN's. The spectrum is of independent electrons on a finer mesh, with the empty bands raised by HSE06's shift. Tauc's line is fitted where α is 30,000 to 200,000 per cm, and no gap is given where it ends well below the cells' lowest transitions. The index is at 633 nm, from ε∞ in a finite field, with that spectrum's dispersion.", "check_against_measurements": {"summary": "Against measurements on dense films and bulk glasses of oxides and oxynitrides, this method's mean error, and its root-mean-square error in a change, were: density 1% low and 5% (45 cases); Young's modulus 18% low and 21% (29 cases); index 1% high and 3% (34 cases); dielectric constant κ 3% low and 37% (76 cases); Tauc gap 13% low and 23% (31 cases, and 1 with no value). Over amorphous materials of all sorts, they were 1% high and 2% for 50 bond lengths, and 1% high and 13% for 53 coordination numbers. No formation energy or thermal conductivity was compared.", "properties": {"density": {"bar": "met", "least_change_taken_as_resolved": "12%"}, "Young's modulus": {"bar": "missed, with an error in a change of 21% (23% among films), against a bar of 11% and 64% for predicting no change", "least_change_taken_as_resolved": "26%"}, "refractive index": {"bar": "missed, with an error in a change of 4.1% among films, against a bar of 3.5% and 19% for predicting no change", "least_change_taken_as_resolved": "7%"}, "dielectric constant κ": {"bar": "missed, with an error in a change of 37% (45% among films), against a bar of 15% and 90% for predicting no change", "least_change_taken_as_resolved": "57%"}, "Tauc gap": {"bar": "missed, with an error in a change of 23%, against a bar of 9% and 39% for predicting no change", "least_change_taken_as_resolved": "26%"}, "mean bond length": {"bar": "missed, with an error in a change of 2.7% among films, against a bar of 2% and 22% for predicting no change", "least_change_taken_as_resolved": "4%"}, "mean coordination number": {"bar": "missed, with an error in a change of 13% (15% among films), against a bar of 10% and 69% for predicting no change", "least_change_taken_as_resolved": "17%"}}}, "atoms_in_the_cell": {"Al": 10, "Hf": 23, "O": 63, "Sr": 2}, "density_g_per_cm3": 7.784, "youngs_modulus_gpa": 142.684, "mean_coordination": 5.886, "mean_bond_length_angstrom": 2.077, "formation_energy_ev_per_atom": -3.582, "static_dielectric_constant": 15.377, "refractive_index": 1.979, "tauc_gap_ev": 5.57, "bulk_modulus_gpa": 126.316, "shear_modulus_gpa": 54.387, "electronic_dielectric_constant": 3.815, "hse06_gap_between_levels_at_gamma_ev": 5.291, "failures": [], "structure_from_the_learned_potential": {"cubic_cell_side_angstrom": 10.594, "positions_angstrom": {"Al": [[1.277, 9.835, 6.18], [9.874, 3.222, 7.754], [8.653, 0.693, 2.215], [1.171, 9.879, 3.529], [3.358, 8.977, 8.394], [7.212, 6.91, 5.462], [9.984, 9.269, 0.623], [4.917, 2.173, 1.822], [7.627, 8.755, 2.831], [9.741, 7.945, 5.073]], "Hf": [[5.632, 9.784, 0.236], [6.103, 0.864, 4.235], [5.804, 0.557, 7.559], [2.628, 1.949, 3.988], [0.65, 2.097, 1.318], [7.811, 3.814, 2.166], [7.842, 8.547, 8.362], [4.931, 5.126, 3.826], [3.89, 3.674, 6.953], [8.863, 0.624, 5.87], [5.693, 6.582, 0.853], [5.11, 6.689, 8.086], [0.487, 0.101, 9.005], [9.651, 6.006, 7.519], [1.868, 6.4, 5.855], [1.975, 5.607, 9.095], [2.34, 7.995, 0.852], [3.5, 2.091, 9.856], [6.553, 3.972, 9.558], [2.482, 4.746, 2.1], [9.455, 5.91, 0.246], [7.278, 3.732, 6.183], [8.174, 1.152, 9.897]], "O": [[0.046, 4.996, 9.48], [2.019, 8.289, 5.639], [9.274, 7.952, 6.777], [2.292, 3.277, 0.736], [1.345, 0.766, 2.557], [9.926, 0.644, 0.597], [4.384, 2.014, 7.979], [0.994, 6.743, 7.726], [4.028, 6.092, 2.048], [7.628, 10.069, 6.905], [1.312, 3.302, 3.065], [2.078, 0.154, 4.86], [4.297, 8.25, 7.144], [2.789, 3.766, 8.778], [1.834, 6.009, 0.59], [9.876, 1.843, 8.846], [3.024, 7.49, 9.366], [9.213, 2.568, 6.213], [6.754, 7.336, 7.102], [9.525, 4.888, 1.976], [0.304, 4.404, 6.917], [6.908, 8.126, 1.365], [2.849, 5.515, 4.248], [4.307, 8.412, 0.929], [1.65, 1.328, 10.062], [6.476, 2.212, 2.618], [1.141, 9.356, 10.564], [8.176, 7.802, 4.246], [4.978, 0.115, 5.8], [6.893, 1.696, 5.983], [5.848, 4.594, 7.63], [3.957, 3.464, 2.773], [6.233, 9.635, 3.47], [5.025, 5.545, 9.825], [7.903, 2.917, 0.224], [9.324, 9.64, 9.482], [8.422, 4.232, 8.095], [5.101, 3.113, 0.181], [3.351, 5.661, 7.216], [8.268, 5.575, 5.944], [10.467, 9.519, 4.728], [8.233, 0.6, 3.992], [1.972, 8.592, 2.718], [7.745, 3.839, 4.209], [7.433, 5.391, 0.206], [0.08, 6.474, 4.98], [10.181, 7.554, 0.897], [6.861, 10.257, 9.205], [4.437, 0.816, 0.734], [6.079, 7.903, 9.517], [5.257, 3.81, 5.344], [4.283, 1.094, 3.32], [7.315, 0.318, 0.999], [8.796, 6.921, 9.108], [2.614, 2.871, 5.696], [10.543, 0.183, 6.943], [4.382, 10.255, 9.079], [6.34, 5.266, 2.396], [9.16, 9.538, 2.24], [6.898, 2.101, 8.579], [1.962, 9.859, 7.852], [9.429, 2.304, 2.366], [5.627, 6.718, 4.759]], "Sr": [[4.176, 8.781, 4.567], [10.118, 4.165, 4.444]]}}, "structure_relaxed_by_dft": {"cubic_cell_side_angstrom": 10.584, "positions_angstrom": {"Al": [[1.277, 9.853, 6.176], [9.863, 3.213, 7.751], [8.646, 0.695, 2.208], [1.163, 9.89, 3.523], [3.352, 8.966, 8.378], [7.211, 6.9, 5.461], [9.985, 9.269, 0.629], [4.916, 2.165, 1.819], [7.627, 8.744, 2.829], [9.741, 7.95, 5.072]], "Hf": [[5.626, 9.765, 0.242], [6.098, 0.862, 4.229], [5.798, 0.551, 7.555], [2.621, 1.959, 3.959], [0.638, 2.121, 1.308], [7.805, 3.808, 2.161], [7.837, 8.537, 8.36], [4.929, 5.101, 3.824], [3.879, 3.659, 6.945], [8.853, 0.617, 5.861], [5.687, 6.573, 0.844], [5.106, 6.675, 8.073], [0.488, 0.101, 8.996], [9.642, 5.999, 7.513], [1.877, 6.409, 5.857], [1.983, 5.597, 9.088], [2.331, 7.988, 0.844], [3.487, 2.093, 9.855], [6.546, 3.966, 9.546], [2.481, 4.757, 2.104], [9.452, 5.911, 0.239], [7.269, 3.718, 6.181], [8.16, 1.143, 9.885]], "O": [[0.052, 4.987, 9.475], [1.996, 8.303, 5.634], [9.267, 7.948, 6.774], [2.313, 3.273, 0.738], [1.339, 0.783, 2.549], [9.906, 0.65, 0.611], [4.383, 2.011, 7.979], [0.995, 6.736, 7.723], [4.03, 6.088, 2.059], [7.623, 10.056, 6.9], [1.299, 3.32, 3.05], [2.07, 0.175, 4.852], [4.274, 8.219, 7.123], [2.793, 3.757, 8.772], [1.833, 5.999, 0.587], [9.861, 1.838, 8.843], [3.014, 7.491, 9.359], [9.197, 2.569, 6.208], [6.755, 7.327, 7.099], [9.527, 4.884, 1.966], [0.308, 4.397, 6.92], [6.916, 8.112, 1.361], [2.862, 5.513, 4.253], [4.303, 8.392, 0.935], [1.635, 1.337, 10.055], [6.477, 2.213, 2.611], [1.144, 9.364, 10.552], [8.174, 7.798, 4.248], [4.98, 0.094, 5.793], [6.887, 1.683, 5.98], [5.84, 4.59, 7.618], [3.951, 3.454, 2.769], [6.226, 9.623, 3.449], [4.998, 5.53, 9.818], [7.892, 2.913, 0.222], [9.315, 9.633, 9.482], [8.415, 4.232, 8.1], [5.104, 3.095, 0.184], [3.342, 5.647, 7.213], [8.262, 5.563, 5.941], [10.443, 9.538, 4.729], [8.22, 0.606, 3.98], [1.964, 8.601, 2.706], [7.722, 3.844, 4.203], [7.426, 5.386, 0.195], [0.083, 6.472, 4.992], [10.2, 7.555, 0.889], [6.851, 10.238, 9.195], [4.426, 0.804, 0.739], [6.069, 7.881, 9.514], [5.253, 3.775, 5.342], [4.285, 1.095, 3.316], [7.303, 0.313, 0.999], [8.796, 6.919, 9.107], [2.609, 2.869, 5.677], [10.53, 0.199, 6.941], [4.384, 10.227, 9.07], [6.327, 5.252, 2.379], [9.158, 9.528, 2.242], [6.905, 2.097, 8.555], [1.969, 9.869, 7.841], [9.414, 2.31, 2.373], [5.627, 6.687, 4.769]], "Sr": [[4.17, 8.759, 4.544], [10.106, 4.167, 4.448]]}}, "run_times": ["melt and quench on the learned potential PET-MAD-S 1.6 (with VASP's single points, to correct its pressure), 6 runs (98 to 103 atoms): 6,760 to 7,296 s each on 4 vCPUs (AMD EPYC).", "r²SCAN+rVV10 relaxation in VASP, 6 runs (98 to 103 atoms): 274 to 2,003 s each on 16 vCPUs (AMD EPYC, Intel Xeon).", "r²SCAN response to a field in VASP, 4 runs (98 to 101 atoms): 1,526 to 2,131 s each on 16 vCPUs (AMD EPYC).", "r²SCAN+rVV10 force constants in VASP, 4 runs (98 to 101 atoms): 544 to 939 s each on 16 vCPUs (AMD EPYC, Intel Xeon).", "r²SCAN+rVV10 elastic constants in VASP, 6 runs (98 to 103 atoms): 772 to 1,251 s each on 16 vCPUs (AMD EPYC, Intel Xeon).", "HSE06 levels in VASP, 4 runs (98 to 101 atoms): 195 to 324 s each on 16 vCPUs (AMD EPYC).", "r²SCAN optical spectrum in VASP, 4 runs (98 to 101 atoms): 759 to 1,265 s each on 16 vCPUs (AMD EPYC)."]}